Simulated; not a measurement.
{"what": "The passage of one Pd atom through monolayer 1H-MoS₂ with two neighbouring S vacancies in the upper face.", "series": ["Metals through monolayer 1H-MoS₂ with two neighbouring S vacancies in the upper face (the metal changes)", "Pd through openings in monolayer 1H-MoS₂ (the opening changes)"], "method": "Plane-wave PAW DFT in our DFT code, with a smooth cutoff about 450 eV, Gaussian smearing of 0.01 eV, a dipole correction and a search for lower electronic states at each minimum and top. Structures, and every value that names no other method, are from r²SCAN+rVV10 on Γ alone, at its own lattice constant. The values of HSE06+rVV10, rev-vdW-DF2, RPBE are single points at those structures, and not their own minima or saddles. HSE06's rVV10 has our DFT code's own fitted damping. RPBE has no dispersion. Each value under energies includes the change that r²SCAN+rVV10 gave on a Γ-centred 3×3 k-mesh. The periodic cell is neutral, with one guest, and the sheet free-standing, with no substrate, metal film or field. Energies are static, with no zero-point or thermal terms, and with collinear spin and no spin–orbit coupling.", "search": "The learned potential PET-MAD-S 1.6 proposed the structures: it dropped the atom on up to ten spots of each face (or of one, where they're alike) and put it at 16 random places in the sheet, all within 2.3 Å of the defect's middle, and relaxed 14 ways through, of which 3 had their minima relaxed in DFT. The minima and tops given here were then relaxed in r²SCAN+rVV10, with every atom free and the cell fixed, the tops by a climbing elastic band. The atom was also dropped into the widest channel in r²SCAN+rVV10 itself. The path is the lowest over all those hops, which may be joined through copies by symmetry. Hops that looked far lower than the highest weren't climbed. No path was tried on which the atom stays behind in place of one of the sheet's, so a lower route may exist.", "lab_check": "The barriers are unchecked, as we found no measured one for a metal's passage through a known opening. Against related measurements, mostly on supported sheets or bulk crystals, r²SCAN+rVV10 missed two of our marks. Taking a top under the free atom's energy plus 0.3 eV as passable, it gave 4 of 5 reported outcomes (3 of them inferred with DFT's help), but not the only one that was blocked, Au at bilayer silica. For K on graphene it gave a binding 46% (0.46 eV) stronger, and a height just over 7% lower, than those on graphite, against marks of 25% and 7%. It met our marks on 6 bond lengths in graphene's holes (1.2% off on average; 4 are EXAFS fits of N-doped carbon powders) and on adatoms' sites and magnetism (5 of 6 right, but not Co's site).", "known_errors": "The search can miss a lower path or minimum. A second one, with other random starts and twice the effort, moved 5 of 58 random cases' barriers by over 0.1 eV: one down by 0.4 eV (53%), and four up by 8 to 14%. Another learned potential led DFT to a barrier over 0.1 eV lower in 2 of 27 (by 4 to 5%), and to such a deeper minimum in 1 of 28 (by 7% of its binding). Cells about twice as large moved 10 barriers by 0.05 eV on average (1.5% of their mean, but 45% of the smallest), and their binding energies by up to 7%, though the cases that depend most on the k-mesh weren't among them. In 4 cases VASP, on the same structures, differed by up to 0.02 eV in the barrier (at most 8%) and up to 0.13 eV in the binding energy (29% of that one).", "definitions": "A minimum counts if the guest has pulled none of the sheet's atoms from its place and lies within 3.1 Å of the defect's axis, or else only where no other was found. A landing is the lowest such one that an atom dropped from that side relaxed into, which can lie within the sheet, or at which the proposed paths stopped at over 2.1 Å from the middle on that side, if the way from there has the same top. A barrier is the path's top over that landing, so it leaves out the energy to get away again afterwards. The binding energy is the free atom's and the empty sheet's, less that of the deepest minimum that counts, which needn't lie on the path. A height is over the sheet's middle plane, as that lies about the atom. The solid metal is fcc Pd.", "empty_sheet": {"cell": "Mo27S52", "unstrained_lattice_constant_A": 3.172, "faces_are_alike": false, "widest_straight_channel_radius_to_the_nuclei_A": 1.65, "cell_moment_muB": {"r²SCAN+rVV10": 0.0, "HSE06+rVV10": 0.0, "rev-vdW-DF2": 0.0, "RPBE": 0.0}, "highest_filled_and_lowest_empty_level_from_the_upper_vacuum_eV": {"r²SCAN+rVV10": [-6.02, -4.98], "HSE06+rVV10": [-6.29, -4.82]}, "about": "This is the lowest form that was found from starts near the plain cut. One whose atoms have hopped to other sites could be lower.", "largest_move_as_the_opening_relaxed_A": 0.29}, "free_atom_moment_muB": {"r²SCAN+rVV10": 0.0, "HSE06+rVV10": 0.0, "rev-vdW-DF2": 0.0, "RPBE": 0.0}, "energies": {"barrier_from_above_eV": {"r²SCAN+rVV10": 4.58, "HSE06+rVV10": 4.5, "rev-vdW-DF2": 4.55, "RPBE": 4.85}, "barrier_from_below_eV": {"r²SCAN+rVV10": 2.87, "HSE06+rVV10": 2.69, "rev-vdW-DF2": 2.87, "RPBE": 3.33}, "binding_energy_eV": {"r²SCAN+rVV10": 4.5, "HSE06+rVV10": 4.08, "rev-vdW-DF2": 4.15, "RPBE": 3.2}, "top_over_the_free_atom_eV": {"r²SCAN+rVV10": 0.09, "HSE06+rVV10": 0.42, "rev-vdW-DF2": 0.39, "RPBE": 1.65}, "deepest_minimum_over_the_solid_metal_eV": {"r²SCAN+rVV10": -0.06}, "top_over_the_solid_metal_eV": {"r²SCAN+rVV10": 4.52}, "deepest_minimum_over_an_adatom_on_the_perfect_sheet_eV": {"r²SCAN+rVV10": -1.85, "HSE06+rVV10": -1.93, "rev-vdW-DF2": -1.81, "RPBE": -1.67}, "top_over_an_adatom_on_the_perfect_sheet_eV": {"r²SCAN+rVV10": 2.74, "HSE06+rVV10": 2.58, "rev-vdW-DF2": 2.74, "RPBE": 3.18}}, "agreement": {"barrier_from_above": "The 4 functionals span 0.35 eV (8% of r²SCAN+rVV10's value), and agree on the sign.", "binding_energy": "The 4 functionals span 1.30 eV (29% of r²SCAN+rVV10's value), and agree on the sign.", "top_over_the_free_atom": "The 4 functionals span 1.56 eV, and agree on the sign."}, "rates": {"about": "log₁₀ of the passages a second of an atom at the upper landing, by Arrhenius's law with an assumed, and not calculated, attempt frequency of 10¹³ per second. It leaves out getting away on the far side, and the atom's leaving by easier ways.", "at_100_C": {"r²SCAN+rVV10": -48.9, "HSE06+rVV10": -47.8, "rev-vdW-DF2": -48.5, "RPBE": -52.5, "spread_in_decades": 4.7}, "at_400_C": {"r²SCAN+rVV10": -21.3, "HSE06+rVV10": -20.7, "rev-vdW-DF2": -21.1, "RPBE": -23.3, "spread_in_decades": 2.6}}, "landing_from_above": {"height_A": 1.91, "nearest_neighbours_A": {"Mo": [2.62, 2.65, 2.69]}, "guest_hirshfeld_moment_muB": 0.0, "guest_bader_charge_e": -0.16, "largest_move_of_a_sheet_atom_A": 0.07, "cell_moment_muB": {"r²SCAN+rVV10": 0.0, "HSE06+rVV10": 0.0, "rev-vdW-DF2": 0.0, "RPBE": 0.0}, "highest_filled_and_lowest_empty_level_from_the_upper_vacuum_eV": {"r²SCAN+rVV10": [-5.89, -4.76], "HSE06+rVV10": [-6.2, -4.61]}}, "landing_from_below": {"height_A": -2.82, "nearest_neighbours_A": {"S": [2.31, 2.32, 2.37], "Mo": [2.77]}, "guest_hirshfeld_moment_muB": 0.0, "guest_bader_charge_e": 0.24, "largest_move_of_a_sheet_atom_A": 0.16, "cell_moment_muB": {"r²SCAN+rVV10": 0.0, "HSE06+rVV10": 0.0, "rev-vdW-DF2": 0.0, "RPBE": 0.0}, "highest_filled_and_lowest_empty_level_from_the_upper_vacuum_eV": {"r²SCAN+rVV10": [-6.0, -4.95], "HSE06+rVV10": [-6.28, -4.8]}}, "top_of_the_path": {"height_A": 0.09, "nearest_neighbours_A": {"S": [2.23, 2.39, 2.49], "Mo": [2.42, 2.49, 2.69, 2.94]}, "guest_hirshfeld_moment_muB": 0.0, "guest_bader_charge_e": -0.14, "sheet_bonds_opened": ["Mo–S from 2.35 to 3.95 Å"], "sheet_bonds_made": ["Mo–S from 3.99 to 2.56 Å"], "largest_move_of_a_sheet_atom_A": 1.51, "cell_moment_muB": {"r²SCAN+rVV10": 0.0, "HSE06+rVV10": 0.0, "rev-vdW-DF2": 0.0, "RPBE": 0.0}, "highest_filled_and_lowest_empty_level_from_the_upper_vacuum_eV": {"r²SCAN+rVV10": [-5.61, -4.9], "HSE06+rVV10": [-5.9, -4.76]}, "energy_of_bending_the_sheet_alone_eV": 4.72}, "path": {"about": "From above to below, in r²SCAN+rVV10, without the finer mesh. Energies count from the landing from above, and the images' include the smearing's entropy.", "steps": [{"minimum_eV": 0.0, "height_A": 1.91, "nearest_neighbours_A": {"Mo": [2.62, 2.65, 2.69]}}, {"hop": "climbed", "top_eV": 4.56, "images_height_A": [1.91, 1.72, 1.23, 1.03, 0.65, 0.09, -0.18, -0.48, -0.81], "images_eV": [0.0, 0.48, 2.67, 3.28, 3.9, 4.56, 4.17, 4.22, 4.15], "images_cell_moment_muB": [0.0, 0.0, 0.0, 0.0, 0.0, 0.0, 0.0, 0.0, 0.0], "its_dips_relaxed": [{"minimum_eV": 4.16, "height_A": -0.2, "nearest_neighbours_A": {"S": [2.24, 2.36, 2.39], "Mo": [2.47, 2.55, 2.71, 3.04]}}]}, {"minimum_eV": 4.15, "height_A": -0.81, "nearest_neighbours_A": {"S": [2.29, 2.31, 2.39], "Mo": [2.38, 2.76, 2.94, 3.03]}}, {"hop": "climbed", "top_eV": 4.34, "images_height_A": [-0.81, -1.01, -1.29, -1.65, -2.02, -2.57, -2.82], "images_eV": [4.15, 4.23, 4.34, 4.25, 4.15, 2.53, 1.94], "images_cell_moment_muB": [0.0, 0.0, 0.0, 0.0, 2.0, 0.0, 0.0]}, {"minimum_eV": 1.94, "height_A": -2.82, "nearest_neighbours_A": {"S": [2.3, 2.34, 2.34], "Mo": [2.75]}}, {"hop": "climbed", "top_eV": 2.28, "images_height_A": [-2.82, -3.09, -3.18, -3.02, -3.15, -2.99, -2.82], "images_eV": [1.94, 2.2, 2.28, 2.21, 2.18, 1.95, 1.71], "images_cell_moment_muB": [0, 0, 0, 0, 0, 0, 0]}, {"minimum_eV": 1.71, "height_A": -2.82, "nearest_neighbours_A": {"S": [2.31, 2.32, 2.37], "Mo": [2.77]}}], "crosses_this_far_from_the_axis_A": 1.5}, "structures": {"about": "Cartesian positions in Å, from r²SCAN+rVV10, of the guest and of 24 of the sheet's atoms about its way.", "cell": [[14.276, 8.242, 0.0], [-14.276, 8.242, 0.0], [0.0, 0.0, 17.0]], "empty": ["Mo 2.29 -0.49 -0.14", "S 3.82 -1.36 1.50", "S 3.97 -1.36 -1.61", "S -3.85 1.38 1.53", "S -3.96 1.39 -1.58", "Mo -0.72 -0.41 -0.17", "S 0.77 -1.40 -1.71", "Mo -2.32 2.27 -0.09", "S -0.82 1.36 -1.71", "S -2.33 4.05 1.52", "S -2.41 4.12 -1.60", "Mo 0.72 2.22 -0.14", "S 2.13 1.23 1.49", "S 2.38 1.37 -1.64", "Mo -0.80 5.00 -0.04", "S 0.73 3.99 1.50", "S 0.81 4.11 -1.61", "Mo -2.32 -3.16 -0.01", "S -0.73 -4.03 1.53", "S -0.78 -4.13 -1.58", "Mo 0.80 -3.15 -0.09", "Mo -3.89 -0.43 -0.01", "S -2.17 -1.25 1.49", "S -2.34 -1.35 -1.62"], "landing_from_above": ["Pd -0.74 1.23 1.80", "Mo 2.29 -0.50 -0.12", "S 3.83 -1.37 1.50", "S 3.97 -1.36 -1.60", "S -3.87 1.38 1.54", "S -3.98 1.38 -1.58", "Mo -0.71 -0.49 -0.18", "S 0.80 -1.40 -1.73", "Mo -2.37 2.28 -0.07", "S -0.82 1.36 -1.65", "S -2.34 4.06 1.53", "S -2.40 4.13 -1.59", "Mo 0.77 2.25 -0.12", "S 2.18 1.25 1.50", "S 2.40 1.36 -1.63", "Mo -0.80 5.02 -0.02", "S 0.75 4.02 1.51", "S 0.80 4.13 -1.60", "Mo -2.33 -3.17 -0.02", "S -0.73 -4.02 1.52", "S -0.78 -4.13 -1.59", "Mo 0.80 -3.15 -0.11", "Mo -3.91 -0.44 -0.01", "S -2.18 -1.27 1.49", "S -2.36 -1.37 -1.64"], "landing_from_below": ["Pd 0.85 2.34 -2.99", "Mo 2.29 -0.51 -0.16", "S 3.82 -1.36 1.50", "S 3.99 -1.39 -1.61", "S -3.84 1.39 1.53", "S -3.98 1.39 -1.58", "Mo -0.72 -0.42 -0.18", "S 0.77 -1.42 -1.72", "Mo -2.32 2.27 -0.10", "S -0.89 1.31 -1.76", "S -2.33 4.04 1.51", "S -2.42 4.13 -1.60", "Mo 0.72 2.22 -0.23", "S 2.10 1.24 1.42", "S 2.48 1.29 -1.72", "Mo -0.82 5.02 -0.05", "S 0.72 3.96 1.43", "S 0.79 4.25 -1.67", "Mo -2.32 -3.16 0.00", "S -0.72 -4.02 1.54", "S -0.78 -4.13 -1.57", "Mo 0.81 -3.15 -0.09", "Mo -3.89 -0.43 -0.01", "S -2.16 -1.25 1.49", "S -2.34 -1.37 -1.62"], "top_of_the_path": ["Pd -1.47 0.40 0.18", "Mo 2.36 -0.56 -0.13", "S 3.87 -1.45 1.47", "S 4.01 -1.37 -1.65", "S -3.94 1.52 1.49", "S -4.06 1.40 -1.60", "Mo -0.13 -1.56 0.61", "S 0.80 -1.52 -1.56", "Mo -2.52 2.63 -0.17", "S -0.91 1.61 -1.62", "S -2.41 4.24 1.52", "S -2.47 4.38 -1.71", "Mo 0.72 2.34 -0.14", "S 2.14 1.23 1.48", "S 2.34 1.35 -1.61", "Mo -0.83 5.09 -0.05", "S 0.69 4.05 1.50", "S 0.80 4.18 -1.62", "Mo -2.39 -3.23 0.10", "S -0.59 -3.90 1.57", "S -0.88 -4.20 -1.63", "Mo 1.00 -3.50 -0.30", "Mo -4.03 -0.41 0.07", "S -2.38 -1.28 1.77", "S -2.22 -1.35 -1.28"]}, "run_times": ["relaxation with r²SCAN+rVV10 in our DFT code (3 atoms): 6 s on 8 vCPUs (AMD EPYC).", "starting structures, relaxed by the learned potential PET-MAD-S 1.6 (79 atoms): 52 s on 4 vCPUs (AMD EPYC).", "r²SCAN+rVV10 relaxations in our DFT code, with searches for lower electronic states, 30 runs (79 to 80 atoms): 93 to 443 s each on 16 vCPUs (AMD EPYC, Intel Xeon).", "a search for resting places and paths, by the learned potential PET-MAD-S 1.6 (80 atoms): 1,296 s on 8 vCPUs (AMD EPYC).", "r²SCAN+rVV10 climbing elastic band in our DFT code, with a search for lower electronic states at its top, 7 runs (80 atoms): 467 to 3,226 s each on 16 vCPUs (AMD EPYC, Intel Xeon).", "single points in our DFT code, with searches for lower electronic states, by r²SCAN+rVV10, rev-vdW-DF2, RPBE, 5 runs (1 to 80 atoms): 143 to 923 s each on 16 vCPUs (AMD EPYC).", "HSE06+rVV10 single point in our DFT code, started from r²SCAN+rVV10's, with searches for lower electronic states, 5 runs (1 to 80 atoms): 25 to 80 s each on one H200.", "single points in our DFT code, with searches for lower electronic states, by r²SCAN+rVV10 (79 atoms): 591 s on 16 vCPUs (AMD EPYC).", "r²SCAN+rVV10 relaxation of the solid metal in our DFT code (1 atoms): 8 s on 8 vCPUs (AMD EPYC)."]}